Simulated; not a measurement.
{"step": "CH3CH(CH3)NCHCNC(CH2)CH3* → CH3CH(CH2)NCHCNC(CH2)CH3* + H*", "face": "δ-Ni₂Si(100)", "about": "Part of a network of reactions for the thermal atomic layer deposition of Ni2Si on itself. The slab was cut from the crystal at rev-vdW-DF2's lattice (a = 5.016, b = 3.715, c = 7.040 Å), and is 6.9 Å thick, with its lowest 44% of atoms held and Ni outermost. In rev-vdW-DF2 it had the lowest surface energy, by only 1 to 3%, of 57 endings of 9 low-index faces that aren't polar, each in its smallest cell, at chemical potentials midway between those of the film's equilibria with its two neighbouring solids. In rev-vdW-DF2's tests of this slab with Cl, CO and an adatom, a finer k-mesh than the energies' moved an energy of adsorption by up to 0.007 eV (0.5%), a wider cell (where the site was the same) by 0.009 eV (0.7%), and more held layers by 0.07 eV (5.0%), where the percentages are of those energies' mean size. The film is taken to be this form of the crystal, though it may grow in another, or be amorphous.", "method": "Plane-wave PAW DFT in our DFT code. rev-vdW-DF2 made the structures and vibrations, from starts that learned potentials proposed, and r²SCAN+rVV10, optB88-vdW and RPBE are single points on those structures. optB88-vdW is close kin to rev-vdW-DF2, so their agreement shows little, and RPBE has no dispersion, so it binds large fragments too weakly. A star marks what is adsorbed. Each fragment is alone in its cell on a clean face, where a film that grows is crowded and rough. Energies are electronic, with no zero-point energy unless they say so. The slab is Ni72Si36, with its lowest 48 atoms held, in a cell of 1.57 nm² by 25 Å, with a dipole correction. Its k-mesh is 2×2 shifted for structures and 2×2 shifted for energies, which are extrapolated from a Gaussian smearing of 0.2 eV. Each energy had a search for lower electronic states. rev-vdW-DF2's also tested for a magnet, and the other methods have spin only where it found one. Wavenumbers are with the slab held still, so by the reduced mass the stretch of a bond to one of its atoms is too low, by up to about half where that atom is much the lighter. Reactants and products are each at their lowest found, and apart, from runs that aren't among those timed here. Atoms count as bonded within 1.22 times the sum of their covalent radii plus 0.1 Å, and hollows of different stacking aren't told apart.", "search": "The learned potential PET-MAD began 18 scans and 40 guesses with the bonds half made, and refined the lowest, which it also tried at 24 other places. Another learned potential climbed from 32 copies of the lowest tops. DFT tried 4 of the lowest paths, and a lower one may exist. Moves between sites and conformers are taken to be faster than the step. One calculator jumped between all these structures, which is the likely cause of any warning on its trajectory's energy.", "known_errors": ["Against 15 barriers of small molecules on Ru, Rh, Ir and NiAl, derived from measurements (three are those of functionals that match molecular beams, one of them RPBE), the mean absolute error was 0.41 eV (46% of the mean size) in rev-vdW-DF2, 0.50 (55%) in r²SCAN+rVV10, 0.35 (39%) in optB88-vdW and 0.16 (18%) in RPBE. On average rev-vdW-DF2 put the 7 from the gas 0.56 eV (77%) too low, the 5 splittings on the surface 0.29 eV (31%) too low and the 3 recombinations 0.28 eV (22%) too high. In rev-vdW-DF2, 29 differences between them of over 0.2 eV (0.87 on average) were 58% off, and 86% had the right sign. So rev-vdW-DF2 missed our pass mark (0.2 eV and 25%, with differences under 50% off and 85% right in sign). RPBE met it. Trends between faces are barely tested. No measured case had a halogen, a precursor or a large ligand, or was on Mo or a silicide.", "A random 162 steps were searched again on PET-MAD alone, about three times as hard and from another seed. In rev-vdW-DF2 its top was over 0.1 eV lower (about 14% of a typical barrier) in 24, and that much higher in 11. Only 10 of the lower ones were converged saddles that lead to the products, and those were at most 0.5 eV lower.", "As a test of the program alone, VASP made r²SCAN+rVV10 single points on the same structures for 1099 steps of smaller fragments without spin. Its barriers differed from our DFT code's by a mean 0.004 eV (0.6% of their mean size), and by at most 0.03."], "outcome": "The top is a saddle that was converged on DFT's forces, with a negative curvature along its mode. DFT relaxations from its two sides gave the structures before and after it. Those could stop at 0.05 eV/Å, so either may be a shelf and no true minimum.", "top_above_the_reactants_eV": {"rev-vdW-DF2": 0.84, "r²SCAN+rVV10": 0.79, "optB88-vdW": 1.06, "RPBE": 1.42, "range": "0.63 eV, 61% of their mean size (0.27 eV without RPBE)"}, "reaction_energy_eV": {"rev-vdW-DF2": 0.44, "r²SCAN+rVV10": 0.38, "optB88-vdW": 0.63, "RPBE": 1.05, "range": "0.67 eV, 107% of their mean size (0.25 eV without RPBE)", "signs": "agree"}, "rates": {"about": "By transition-state theory, at kT/h over the highest in free energy of the top and the two sides, with no tunnelling, diffusion or count of equivalent paths. Where two fragments meet, a constant is per site, and is to be multiplied by both coverages. The adsorbate's atoms vibrate harmonically on a rigid slab, with imaginary modes and those under 50 cm⁻¹ raised to that, which understates the entropy of what is loosely bound.", "°C": [200, 300, 400], "forward": {"rev-vdW-DF2_zero_point_change_to_the_top_eV": -0.15, "rev-vdW-DF2_prefactor_over_the_top_at_300_°C_per_s": "3.1e+11", "log10_rate_constant_per_s": {"rev-vdW-DF2": [4.2, 5.4, 6.4], "r²SCAN+rVV10": [4.7, 5.9, 6.7], "optB88-vdW": [1.7, 3.4, 4.7], "RPBE": [-2.1, 0.3, 2.0], "range": [6.8, 5.6, 4.7], "range_without_RPBE": [3.0, 2.5, 2.0]}}, "backward": {"rev-vdW-DF2_zero_point_change_to_the_top_eV": 0.03, "rev-vdW-DF2_prefactor_over_the_top_at_300_°C_per_s": "6.3e+12", "log10_rate_constant_per_s": {"rev-vdW-DF2": [8.2, 9.1, 9.6], "r²SCAN+rVV10": [8.1, 9.0, 9.6], "optB88-vdW": [7.8, 8.7, 9.3], "RPBE": [8.5, 9.3, 9.8], "range": [0.7, 0.6, 0.5], "range_without_RPBE": [0.4, 0.4, 0.3]}}}, "in_rev-vdW-DF2": {"apart": {"CH3CH(CH3)NCHCNC(CH2)CH3*": "C to 1 Ni (×2); N to 1 Ni", "CH3CH(CH2)NCHCNC(CH2)CH3*": "C to 1 Ni (×4); N to 1 Ni; N to 1 Si", "H*": "H to 2 Ni"}, "along_the_path": {"before": {"eV_against_the_top_on_the_structures_mesh": -0.61, "parting_C16–H17_Å": 1.14, "bonded": "C to 1 Ni (×3); N to 1 Ni; N to 1 Si; H to 1 Ni"}, "top": {"eV_against_the_top_on_the_structures_mesh": 0.0, "parting_C16–H17_Å": 1.64, "bonded": "C to 1 Ni (×3); N to 1 Ni; N to 1 Si; H to 1 Ni"}, "after": {"eV_against_the_top_on_the_structures_mesh": -0.36, "parting_C16–H17_Å": 2.33, "bonded": "C to 1 Ni (×4); N to 1 Ni; N to 1 Si; H to 2 Ni"}}, "at_the_top": {"bonds_to_the_slab_Å": {"C1–Ni(s)": [2.05], "N9–Ni(s)": [1.94], "C10–Ni(s)": [1.91], "N13–Si(s)": [1.85], "C16–Ni(s)": [2.04], "H17–Ni(s)": [1.48]}, "own_bonds_Å": {"C1–C4": 1.42, "C4–C5": 1.51, "C4–N9": 1.38, "N9–C10": 1.36, "C10–C11": 1.39, "C11–N13": 1.35, "N13–C14": 1.47, "C14–C16": 1.53, "C14–C20": 1.53}, "bader_charge_e": -1.11, "bader_charges_e": {"C1": -0.14, "C4": 0.38, "C5": 0.02, "N9": -1.14, "C10": 0.26, "C11": 0.46, "N13": -1.36, "C14": 0.36, "C16": -0.14, "C20": 0.01}, "work_function_eV": {"clean": 4.96, "with_it": 4.14}, "d_band_centre_of_the_bonded_atoms_when_clean_eV": -1.42, "largest_move_of_a_slab_atom_Å": 0.56, "wavenumbers_cm-1": "865i 66 88 99 123 148 167 188 226 245 273 282 313 324 347 353 390 420 434 463 484 502 545 618 703 726 753 797 814 846 874 939 958 981 989 1000 1020 1112 1121 1158 1193 1230 1252 1263 1301 1313 1335 1341 1353 1393 1415 1418 1423 1428 1437 1458 1972 2861 2893 2921 2942 2975 2981 2988 3015 3016 3019 3033 3102", "structure_Å": "C1 0.00 0.00 1.89; H2 -0.84 0.26 2.54; H3 0.17 -1.07 1.74; C4 1.14 0.84 1.95; C5 1.09 2.15 2.68; H6 1.66 2.93 2.15; H7 1.52 2.04 3.69; H8 0.05 2.49 2.79; N9 2.34 0.39 1.45; C10 3.42 1.17 1.16; C11 4.14 2.02 1.98; H12 3.98 2.02 3.07; N13 5.11 2.83 1.50; C14 5.96 3.54 2.47; H15 5.39 3.57 3.42; C16 6.20 5.00 2.08; H17 7.23 5.86 1.15; H18 6.87 5.43 2.85; H19 5.26 5.57 2.11; C20 7.25 2.77 2.74; H21 7.90 2.78 1.85; H22 7.04 1.72 2.99; H23 7.80 3.22 3.58; Ni(s) -0.30 0.92 0.08; Ni(s) 2.68 -0.93 0.06; Ni(s) 4.03 1.08 -0.65; Si(s) 5.31 3.07 -0.32; Ni(s) 6.57 5.09 0.08"}}, "notes": ["Whatever has over nine atoms other than H is in a wider cell than the rest. Each energy is taken against its own cell's clean slab."], "run_times": ["a search for a fragment's poses with the learned potential PET-MAD (131 atoms): 1,497 s on 16 vCPUs (AMD EPYC).", "a search for a step's saddles with the learned potential PET-MAD (131 atoms): 1,938 s on 16 vCPUs (Intel Xeon).", "rev-vdW-DF2 search for a saddle and its ends in our DFT code, with the learned potential PET-MAD choosing the steps, 2 runs (131 atoms): 742 to 3,593 s each on 16 vCPUs (AMD EPYC, Intel Xeon).", "rev-vdW-DF2 relaxation of a slab in our DFT code (108 atoms): 70 s on 16 vCPUs (AMD EPYC).", "rev-vdW-DF2 single point on a slab in our DFT code, with a search for lower electronic states, 3 runs (108 to 131 atoms): 65 to 739 s each on 16 vCPUs (AMD EPYC, Intel Xeon).", "r²SCAN+rVV10 single point on a slab in our DFT code, with a search for lower electronic states, 2 runs (108 to 131 atoms): 272 to 291 s each on 16 vCPUs (AMD EPYC, Intel Xeon).", "optB88-vdW single point on a slab in our DFT code, with a search for lower electronic states, 2 runs (108 to 131 atoms): 76 to 208 s each on 16 vCPUs (AMD EPYC, Intel Xeon).", "RPBE single point on a slab in our DFT code, with a search for lower electronic states, 2 runs (108 to 131 atoms): 41 to 70 s each on 16 vCPUs (AMD EPYC).", "searches for saddles and their ends with a learned potential, and not DFT (131 atoms): 25 s on one shared H100.", "rev-vdW-DF2 force constants of an adsorbate by finite differences in our DFT code, 4 runs (131 atoms): 1,182 to 1,780 s each on 16 vCPUs (AMD EPYC, Intel Xeon)."]}